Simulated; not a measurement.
{"formula": "V3Pd", "space_group": "Cmmm", "property": "Bader charges", "method": {"name": "r²SCAN, with Bader's analysis of the density", "program": "our DFT code", "known_error": "In our tests on over 100 crystals, our DFT code's and VASP's mean charges of an element differed by 0.01 e in the median, and by about 0.3 e at most, in perchlorates, where our DFT code's match a calculation with all the electrons."}, "notes": ["Sites are numbered by element in the order of the structure's list, and are given only where an element's atoms differ by 0.05 e or more.", "A Bader charge is not an oxidation state: in a salt it's usually smaller, and in an alloy it also counts how the atoms share the space.", "Our own script averages the atoms' charges, and gives any maximum of the density on a bond between two like atoms of a non-metal or metalloid to those atoms.", "Electrons between the atoms, as in an electride, count as an atom's unless the density has a maximum there."], "caution": "The crystal's structure or ground state is in some doubt; see the notes after the results.", "structure": {"cell": {"a": 3.107, "b": 4.292, "c": 8.265}, "sites": [["V", "2a", 0, 0, 0], ["V", "4l", 0, 0.5, 0.2416], ["Pd", "2d", 0, 0, 0.5]], "relaxed_in": "r²SCAN", "starting_structure": "a guess, made by putting other elements into another crystal's structure, and relaxing or resizing it with learned potentials"}, "values": {"mean_charges_e": {"V": 0.27, "Pd": -0.8}, "charges_of_unlike_sites_e": {"V1": 0.12, "V2": 0.34}, "mean_basin_volumes_Å3": {"V": 12.7, "Pd": 17.1}}, "ground_state": {"method": "r²SCAN", "program": "our DFT code", "energy_above_hull_meV_per_atom": 46, "magnetic_order": "antiferromagnetic", "kind_of_order_is_decided_in_this_method": false}, "notes_on_the_results": {"notes": ["The remaining notes are on the crystal's structure and ground state.", "Another structure of this formula, a measured one (COD 1523039) in space group Pm-3n, lies 42 meV per atom below the crystal.", "The magnetic order is undecided, since the lowest states are too close to rank with confidence. Only some starts reach its moments, and DFT often gives such a metal moments that the real one lacks, so this one's may not be real.", "In its magnetic order, a distortion strains the crystal by up to 0.4%, which is averaged out in the structure that is given."]}, "run_times": {"this_property": ["Our DFT code, r²SCAN single point with Bader charges (8 atoms, 2,352 k-points, spin-polarised): 2.0 min on 16 vCPUs (Intel Xeon)."]}}